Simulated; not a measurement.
{"formula": "Ta3Ge", "space_group": "I-4", "property": "orbital make-up of the electronic states", "method": {"name": "r²SCAN, with Löwdin's projections of the states", "program": "our DFT code", "known_error": "In our tests on 61 crystals, our DFT code and VASP agreed within 0.05 eV on a centre and 1 point on a share nine times in ten, but another choice of orbitals often changes a share by 10 to 60% of itself, and typically moves a centre by 0.1 eV, or by 0.3 for an early metal's d and 0.7 for a metal's p."}, "notes": ["Our DFT code projects the states on free atoms' orbitals, made orthogonal by Löwdin's method, and our own script averages over energy, so counts and shares are approximate.", "A shell's centre is the mean energy of the middle 80% of its filled states, over all its element's atoms, and its marks are the means around their 10% and 90% points. Its count includes its share of the bonds, so a formally empty shell has one too.", "Energies are from the Fermi level, and states are counted down to −17 eV. A shell may have gaps between its marks, so its centre is a mean and needn't be a level. Weight in a distant band can pull a mark far out, and the centre too.", "Densities of states are of both spins, and are converged to about 5%, except beside narrow peaks and in dips. Those at the Fermi level are averaged over about 0.1 eV, so beside a steep edge they take in its tail.", "The rest of the states lies in shells that aren't named, such as most elements' outer s, or in no orbital, as between the atoms. Most metals' empty p shells aren't projected on, so their neighbours' counts and shares take in part of that weight.", "These states are calculated without spin–orbit coupling, which would split Ta 5d.", "The remaining notes are on the crystal's structure and ground state.", "A real form can lie above another if it is made at high pressure or temperature. DFT can also misrank two forms, as r²SCAN puts rutile above anatase, and hcp Co above bcc."], "structure": {"cell": {"a": 10.353, "c": 5.158}, "sites": [["Ta", "8g", 0.0153, 0.1442, 0.2404], ["Ta", "8g", 0.084, 0.5986, 0.0206], ["Ta", "8g", 0.1893, 0.7151, 0.4904], ["Ge", "8g", 0.0271, 0.2093, 0.7366]], "relaxed_in": "r²SCAN", "starting_structure": "a calculated one from the Materials Project"}, "values": {"filled_shells": {"Ta 5d": {"electrons_per_atom": 4.0, "centre_eV": -2.24, "lower_mark_eV": -5.3, "upper_mark_eV": -0.5}, "Ge 4s": {"electrons_per_atom": 1.3, "centre_eV": -9.94, "lower_mark_eV": -10.9, "upper_mark_eV": -5.7}, "Ge 4p": {"electrons_per_atom": 3.1, "centre_eV": -3.98, "lower_mark_eV": -6.1, "upper_mark_eV": -1.7}}, "states_at_the_fermi_level_per_eV_per_atom": 0.61, "mean_states_per_eV_per_atom_in_ranges_from_the_fermi_level": {"−1.5 to 0 eV": 0.73, "−0.3 to 0 eV": 0.69, "0 to 0.3 eV": 0.51, "0 to 1.5 eV": 0.57}, "shares_at_the_fermi_level_percent": {"Ta 5d": 89, "Ge 4p": 3, "the rest": 7}, "states_at_the_fermi_level_per_eV_per_atom_of_its_element": {"Ta 5d": 0.73, "Ge 4s": 0.01, "Ge 4p": 0.084}}, "ground_state": {"method": "r²SCAN", "program": "our DFT code", "energy_above_hull_meV_per_atom": 19, "magnetic_order": "none"}, "notes_on_the_results": {"notes": ["Within 1.5 eV of the Fermi level the density of states, per eV and atom and averaged over about 0.1 eV, is highest (1.07) at the lower end of that range. Within 1.5 eV of the Fermi level it is lowest (0.42) at +0.30 eV.", "The remaining notes are on the crystal's structure and ground state.", "The crystal lies 19 meV per atom above another structure of this formula, one from the Materials Project in space group P4_2/n."]}, "run_times": {"this_property": ["Our DFT code, r²SCAN single point with density of states (16 atoms, 8×8×8 k-mesh, 14×14×14 k-mesh for the density of states): 3.6 min on 16 vCPUs (Intel Xeon)."]}}